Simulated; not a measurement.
{"formula": "MgNiCu2", "space_group": "P4/mmm", "property": "electric field gradients and quadrupole couplings", "method": {"name": "r²SCAN", "program": "our DFT code", "known_error": "In our tests on 74 crystals, 83 quadrupole couplings of various elements lay typically 10% from the measured ones, and within 25% four times in five, though small ones can be far off."}, "notes": ["The gradients are for atoms at rest. Vzz is the tensor's principal value of largest size. A coupling is the size of eQVzz/h, for the isotope's tabulated quadrupole moment Q (Stone, IAEA, INDC(NDS)-0833, 2021).", "The gradient at Ni is less sure than the known error says. In our repeats of gradients over 0.3 × 10²¹ V/m² that passed our other checks, our DFT code's and VASP's sizes differed by over a quarter at 17 of 48 sites of Ni and 12 of 44 of Ir, against 4% of all others."], "caution": "Some of these results are doubtful; see the notes after them.", "structure": {"cell": {"a": 3.644, "c": 3.719}, "sites": [["Mg", "1a", 0, 0, 0], ["Ni", "1c", 0.5, 0.5, 0], ["Cu", "2e", 0, 0.5, 0.5]], "relaxed_in": "r²SCAN", "starting_structure": "a calculated one from the Alexandria database"}, "values": {"sites": {"Mg": {"Vzz_1e21_V_per_m2": 0.57, "asymmetry": 0.0, "isotope": "25Mg", "quadrupole_coupling_size_MHz": 2.76, "highest_NQR_line_MHz": 0.829}, "Ni": {"Vzz_1e21_V_per_m2": -2.22, "asymmetry": 0.0, "isotope": "61Ni", "quadrupole_coupling_size_MHz": 8.71, "highest_NQR_line_MHz": 4.35}, "Cu": {"Vzz_1e21_V_per_m2": 3.07, "asymmetry": 0.87, "Vzz_axis": "at right angles to c", "isotope": "63Cu", "quadrupole_coupling_size_MHz": 16.3, "highest_NQR_line_MHz": 9.12}}}, "ground_state": {"method": "r²SCAN", "program": "our DFT code", "energy_above_hull_meV_per_atom": 53, "magnetic_order": "none"}, "notes_on_the_results": {"notes": ["By Löwdin's projections, Cu's d orbitals hold 9.81 electrons, and dxy + dx²−y² − (dxz + dyz)/2 − dz² is −0.01, with z along the axis of Vzz. These counts move charge from anions to cations, so they compare only between sites with like neighbours, and to about 0.03 electron. A positive imbalance makes Vzz more positive, but uneven p orbitals, which aren't counted, often outweigh it.", "At Mg and Ni, a coarser mesh of k-points may change the gradient by up to a quarter, or by 0.04 × 10²¹ V/m² where it is small.", "Where the asymmetry is near 1, Vzz's sign and axis say little."]}, "run_times": {"this_property": ["Our DFT code, r²SCAN single point with electric field gradients (4 atoms, 20,328 k-points): 20 s on 16 vCPUs (AMD EPYC).", "Our DFT code, r²SCAN single point with electric field gradients (4 atoms, 7,680 k-points): 31 s on 4 vCPUs (AMD EPYC).", "Our DFT code, r²SCAN single point (4 atoms, 4,056 k-points): 27 s on 4 vCPUs (AMD EPYC).", "Together these used 9.2 vCPU-minutes."]}}